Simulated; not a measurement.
{"formula": "Al5C3N", "space_group": "P6_3/mmc", "property": "point defect", "of": {"defect": "interstitial H"}, "method": {"name": "DD-RSH-CAM supercell at one k-point, with the atoms held where r²SCAN left them after a search in PBEsol, and corrected for its size", "program": "VASP 6.6.1, with our DFT code for the band gap and the permittivities, and pydefect 0.10.1 for the correction", "known_error": "Hydrogen's levels were 0.13 eV from measured ones on average in eight semiconductors."}, "notes": ["Charges from +1 to −1 were calculated, in a supercell of 126 atoms whose images lie 8.8 Å apart. There, at one mean-value k-point, away from Γ, VASP relaxed eleven defect structures with PBEsol, and then, with r²SCAN, the best at each charge that the defect held. A relaxation stops, often at its first step in the second functional, once it is predicted to gain under 4 meV more in the first or 8 meV in the second, and that gain is counted. One that runs out of steps may have up to 50 meV left. The size correction (after Kumagai and Oba) uses a static permittivity of 14 to 25 by axis.", "Only its likeliest places were calculated, so a lower one may have been missed. Only the nearest neighbours are listed, so longer bonds may be left out.", "The exact exchange is cut off at 6.9 Å, the radius of a sphere of the supercell's volume, but the nearest images lie only 8.8 Å apart. So electrons partly exchange with their own copies, which lowers the valence band, and can put a level in DD-RSH-CAM too high in the gap by some tenths of an eV.", "The remaining notes are on the crystal's structure and ground state.", "A measured crystal that otherwise matches it is reported with a distortion to a lower symmetry, which the calculated one lacks.", "The gap in r²SCAN is typically 20 to 30% too narrow, by our tests."], "values": {"host_band_gap_eV": 2.57, "stable_charges": [1, -1], "transition_levels": [{"charges": "+1/-1", "above_valence_band_eV": 1.95, "below_conduction_band_eV": 0.62}]}, "structure": {"cell": {"a": 3.328, "c": 20.806}, "sites": [["Al", "2c", "1/3", "2/3", 0.25], ["Al", "4e", 0, 0, 0.1541], ["Al", "4f", "1/3", "2/3", 0.0479], ["C", "2a", 0, 0, 0], ["C", "4f", "1/3", "2/3", 0.14], ["N", "2b", 0, 0, 0.25]], "relaxed_in": "r²SCAN", "starting_structure": "a measured one from the Crystallography Open Database"}, "ground_state": {"method": "r²SCAN", "program": "our DFT code", "energy_above_hull_meV_per_atom": 47, "magnetic_order": "none"}, "notes_on_the_results": {"notes": ["VASP then ran DD-RSH-CAM on two of the defect's structures and on the perfect cell, with the atoms held. Those are the states that were stable in r²SCAN or might become so, and the hybrid hasn't tested any other charge. The valence-band top is the perfect cell's highest level, moved by r²SCAN's step from its k-point to the true top, and the gap of 2.6 eV is DD-RSH-CAM's by our DFT code. DD-RSH-CAM's share of exact exchange falls from 100% at short range to 15% at long range, which is the inverse of the crystal's electronic permittivity, and is half way between at 0.4 Å.", "As the Fermi level rises through the gap, the defect's charge goes from +1 to −1. (+1/−1) lies 1.95 eV above the valence-band top and 0.62 eV below the conduction-band bottom. It takes more than one electron at once (negative U), and there the charge 0 lies 0.61 eV higher by a hydrogen-like estimate.", "Counting from the valence-band top, the study from r²SCAN's energies, in HSE06's gap of 2.3 eV, has (+1/−1) at 1.71 eV. That puts (+1/−1) 0.61 eV below HSE06's conduction-band bottom.", "At a charge of +1, it has 1 C at 1.12 Å. At a charge of −1, it has 3 Al at 1.78 Å.", "The remaining notes are on the crystal's structure and ground state.", "The crystal's relaxation began in space group P6_3mc with 18 atoms in the primitive cell, and ended within 0.03 Å of the higher symmetry of space group P6_3/mmc."]}, "run_times": {"this_property": ["Our DFT code, r²SCAN DFPT permittivity and Born charges with their ground state (18 atoms, 128 k-points, further k-points of its own for the field's response): 12 s on 16 vCPUs (AMD EPYC).", "Our DFT code, RPA@r²SCAN dielectric matrix at one q-point with its ground state (18 atoms, 9 k-points, 832 empty bands, 150 eV screening cutoff): 14 s on 16 vCPUs (AMD EPYC).", "Our DFT code, DD-RSH-CAM single point (18 atoms, 98 k-points): 24 s on 16 vCPUs (AMD EPYC).", "Our DFT code, DD-RSH-CAM's screened stand-in single point with band energies (18 atoms, 98 k-points, bands at 1 k-point): 37 s on 16 vCPUs (AMD EPYC).", "Our DFT code, r²SCAN single point (18 atoms, 98 k-points): 6 s on 4 vCPUs (AMD EPYC).", "Our DFT code, HSE06 single point with band energies (18 atoms, 98 k-points, bands at 1 k-point): 44 s on 16 vCPUs (AMD EPYC).", "Our DFT code, r²SCAN single point with band energies (18 atoms, 162 k-points, bands at 4 k-points): 10 s on 4 vCPUs (AMD EPYC).", "Our DFT code, r²SCAN DFPT Γ-point phonons, permittivity and Born charges with their ground state (18 atoms, 128 k-points, further k-points of its own for the field's response): 25 s on 16 vCPUs (AMD EPYC).", "pydefect, finite-size charge corrections, 13 runs: 2 to 3 s each on 4 vCPUs (Intel Xeon), summing to 27 s.", "Its runs, timed or not, include those on the perfect crystal, and the semilocal search for the defect's structures."]}}